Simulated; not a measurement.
{"formula": "Hf3AuCN", "space_group": "P-3m1", "property": "Mössbauer parameters", "of": {"nucleus": "197Au"}, "method": {"name": "r²SCAN", "program": "dft", "known_error": "Those of linear gold(I) were 11 to 38% too small, and those of square-planar gold(III) up to 1.9 mm/s off, most of all where the measured one is near zero."}, "notes": ["Spin–orbit coupling is left out, which can move the gradients at and beside Hf and Au. In our tests it moved some heavy elements' by next to nothing, and Bi's in Bi₂Se₃ by over half.", "The line was fitted to shifts from −1.47 to +2.45 mm/s, so one outside that range may be further off."], "values": {"sites": {"Au": {"isomer_shift_mm_per_s": null, "quadrupole_splitting_mm_per_s": -5.3, "Vzz_1e21_V_per_m2": -50.0, "asymmetry": 0, "Vzz_axis": "along c"}}}, "structure": {"cell": {"a": 3.271, "c": 19.113}, "sites": [["Hf", "1a", 0, 0, 0], ["Hf", "1b", 0, 0, 0.5], ["Hf", "2d", "1/3", "2/3", 0.133], ["Hf", "2d", "1/3", "2/3", 0.3643], ["Au", "2c", 0, 0, 0.2462], ["C", "2d", "1/3", "2/3", 0.5725], ["N", "2d", "1/3", "2/3", 0.9323]], "relaxed_in": "r²SCAN", "starting_structure": "a calculated one from the Open Quantum Materials Database"}, "ground_state": {"method": "r²SCAN", "program": "dft", "energy_above_hull_meV_per_atom": 85, "magnetic_order": "none"}, "notes_on_the_results": {"notes": ["The parameters are for atoms at rest. Velocities are for the γ ray of 77.3 keV. The splitting has the sign of eQVzz, for the ground level's tabulated quadrupole moment Q of +547 mb (Stone, IAEA, INDC(NDS)-0833, 2021).", "At Au the isomer shift comes out as +5.75 mm/s.", "By Löwdin's projections in the DFT code, Au's d orbitals hold 9.53 electrons, and dxy + dx²−y² − (dxz + dyz)/2 − dz² is +0.08, with z along the axis of Vzz. These counts move charge from anions to cations, so they compare only between sites with like neighbours, and to about 0.03 electron. A positive imbalance makes Vzz more positive, but uneven p orbitals, which aren't counted, often outweigh it.", "The isomer shift is against a source in Pt, from the density at the nucleus by a straight line that is fitted to the measured shifts of 12 sites. It misses those by nearly a fifth of their range, so the shift isn't given as a value."]}, "run_times": {"this_property": ["r²SCAN single point with electric field gradients (12 atoms, 1,444 k-points): 84 s on 4 vCPUs (Intel Xeon).", "r²SCAN single point with electric field gradients on a coarser k-mesh as a check (12 atoms, 576 k-points): 55 s on 4 vCPUs (Intel Xeon).", "r²SCAN single point (12 atoms, 576 k-points): 71 s on 4 vCPUs (Intel Xeon).", "Together these used 14 vCPU-minutes."]}}